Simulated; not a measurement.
{"formula": "SrAu2O4", "space_group": "I4_1/a", "property": "thermal expansion", "method": {"name": "the quasi-harmonic approximation to first order (Grüneisen's relation), by finite displacements in r²SCAN", "program": "The DFT code for the forces and stresses, with our own scripts for the phonons and their sums", "known_error": "In our test of r²SCAN on 31 insulators without moments, mostly simple and all bonded in three dimensions, the mean coefficient near 300 K was typically 9% from the measured one, and nine in ten were within 20%, while the seven whose axes were compared, all uniaxial, were typically 1 × 10⁻⁶/K off along an axis and 4 at worst, which a crystal that expands more may exceed."}, "notes": ["The phonons are frozen waves at one special wavevector, in a supercell of 28 atoms, with the crystal pulled and pushed by up to 0.8%.", "The modes and the stiffness are kept as at 0 K, so above 300 K a real crystal's coefficient usually rises further than these do.", "The full quasi-harmonic approximation, which lets the crystal soften as it swells and here, as a simplification, takes each frequency as a straight line in the strain, tends to overshoot in insulators.", "The middle third of the modes may mix unlike ones, so its mean frequency may be that of none of them.", "The listed modes are at the volume of 0 K, and their Grüneisen parameters are for pressure from all sides. A single mode's is less sure than a group's, above all at a low frequency.", "Left out are defects, melting and other changes of phase, and any anharmonicity beyond the modes' shift with strain.", "A mean coefficient is over the directions, and at one temperature unless a range is named. The bulk moduli are Reuss's bound. Those at 0 and 300 K are the static lattice's at those temperatures' volumes, so they have only the softening that comes from swelling. The modes are grouped by frequency, and their Grüneisen parameters are weighted by heat capacity. Those, the thermal pressures and any compliances are at the volume of 0 K with zero-point motion, and the mean coefficient is the thermal pressure over three times the modulus there.", "Wavevectors q are in the reciprocal axes of the conventional cell.", "The values leave out spin–orbit coupling.", "The remaining notes are on the crystal's structure and ground state.", "In our tests on compounds of Rh, Ir, Pd, Pt or Au with oxygen or a halogen, the gap in r²SCAN was typically 30 to 50% narrower than HSE06's, which may itself be too wide.", "With spin–orbit coupling a gap in r²SCAN is usually too narrow, so it needn't be nearer the real one than the gap without."], "structure": {"origin_choice": 2, "cell": {"a": 6.213, "c": 10.188}, "sites": [["Sr", "4a", 0, 0.25, 0.125], ["Au", "8d", 0, 0, 0.5], ["O", "16f", 0.151, 0.4692, 0.3268]], "relaxed_in": "r²SCAN", "starting_structure": "a measured one from the Crystallography Open Database"}, "values": {"mean_linear_expansion_at_300_K_1e-6_per_K": 8.6, "expansion_by_axis_at_300_K_1e-6_per_K": {"a": 10.3, "b": 10.3, "c": 5.3}, "thermal_pressure_by_axis_at_300_K_MPa_per_K": {"a": 2.6, "b": 2.6, "c": 3.0}, "compliances_at_0_K_per_TPa": {"S11 + S12": 6.2, "S13": -1.96, "S33": 5.22}, "mean_linear_expansion_by_temperature_1e-6_per_K": {"100 K": 4.6, "200 K": 7.3, "300 K": 8.6, "400 K": 9.3, "500 K": 9.6, "700 K": 9.9, "1000 K": 10.1, "1300 K": 10.2}, "mean_linear_expansion_from_300_to_1000_K_1e-6_per_K": 9.7, "fully_quasi_harmonic_expansion_at_300_K_1e-6_per_K": 8.9, "mean_gruneisen_parameter_at_300_K": 1.14, "mean_frequency_by_third_of_the_modes_cm-1": {"lowest": 107, "middle": 290, "highest": 572}, "gruneisen_parameter_by_third_of_the_modes": {"lowest": 1.3, "middle": 1.2, "highest": 0.7}, "part_of_mean_expansion_by_third_of_the_modes_1e-6_per_K": {"lowest": 4.0, "middle": 3.3, "highest": 1.3}, "thermal_pressure_at_300_K_MPa_per_K": 2.6, "zero_point_swelling_percent_of_volume": 0.62, "volume_at_300_K_Å3_per_atom": 14.2, "density_at_300_K_g_per_cm3": 9.11, "static_bulk_modulus_GPa": 105, "bulk_modulus_at_0_K_GPa": 102, "bulk_modulus_at_300_K_GPa": 100, "heat_capacity_at_constant_pressure_at_300_K_J_per_K_mol_atoms": 19.9, "specific_heat_at_300_K_J_per_g_K": 0.256, "calculated_wavevectors": [{"at": "q = (1/2, 0, 1/2)", "modes_as_cm-1_and_gruneisen_parameter": [[65, 0.6], [68, 1.1], [70, 1.3], [84, 1.2], [88, -0.1], [100, 1.6], [111, 0.7], [115, 1.2], [118, 2.3], [122, 1.6], [133, 1.9], [137, 0.8], [143, 1.8], [150, 2.1], [155, 0.8], [159, 1.4], [182, 1.05], [219, 0.66], [234, 2.05], [267, 1.66], [291, 1.36], [302, 1.37], [314, 1.18], [328, 1.28], [339, 1.08], [347, 1.2], [459, 1.03], [468, 0.99], [478, 0.95], [493, 0.91], [502, 0.86], [509, 0.84], [545, 0.72], [568, 0.72], [593, 0.66], [603, 0.69], [608, 0.64], [610, 0.72], [612, 0.65], [624, 0.62], [631, 0.63], [638, 0.62]]}]}, "measured": ["Measured: volume 13.88 Å³/atom (diffraction)."], "ground_state": {"method": "r²SCAN", "program": "dft", "energy_above_hull_meV_per_atom": 0, "magnetic_order": "none"}, "notes_on_the_results": {"notes": ["As a check, another set that samples the zone more coarsely (one special wavevector, in a supercell of 28 atoms) gives a mean coefficient of 8.8 × 10⁻⁶/K and a mean Grüneisen parameter of 1.17, both at 300 K. Along an axis the two sets' coefficients differ by up to 0.4 × 10⁻⁶/K. Both sets were chosen by the learned potentials PET-OMAD and PET-MAD, which give 9.4 and 8.5 × 10⁻⁶/K for the mean coefficient at 300 K, on structures that the potentials relaxed and DFT didn't.", "In the coarser set of wavevectors, the Grüneisen parameters of the groups of modes differ by up to 0.10, and their mean frequencies by up to 1%.", "Modes with a negative Grüneisen parameter cancel under 1% of what the rest adds to the mean coefficient. In the coarser set that share is 0%.", "In DFT the crystal has no imaginary mode at the wavevectors that were calculated for these numbers, near the volume that zero-point motion gives it. It is stable throughout the zone in the learned potentials PET-OMAD, PET-MAD and PET-OMat, on structures that the potentials relaxed and DFT didn't.", "A separate calculation of its harmonic spectrum, by frozen waves, found no imaginary mode at its own wavevectors."]}, "run_times": {"this_property": ["The learned potential PET-OMAD, relaxation, and quasi-harmonic phonons in supercells (14-atom unit cell): 2.2 min on 4 vCPUs (AMD EPYC).", "The learned potential PET-MAD, relaxation, and quasi-harmonic phonons in supercells (14-atom unit cell): 3.1 min on 4 vCPUs (AMD EPYC).", "The learned potential PET-OMat, relaxation, and quasi-harmonic phonons in supercells (14-atom unit cell): 2.2 min on 4 vCPUs (AMD EPYC).", "r²SCAN single point, 16 runs (14 atoms, 5×5×5 k-mesh): 9 to 11 s each on 4 vCPUs (AMD EPYC), summing to 2.7 min.", "r²SCAN single point, 120 runs (28 atoms): from 19 s (60 k-points) to 35 s (75 k-points) on 16 vCPUs (AMD EPYC), summing to 52 min.", "Together these used 15 vCPU-hours."]}}